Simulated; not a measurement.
{"step": "N2H4* → NH2NH* + H*", "covered_by": "CH2CHCH2*, 3 in the cell, or 3.0 a nm²", "face": "Rh(111)", "about": "Part of a network of reactions for the thermal atomic layer deposition of Rh on itself. The slab was cut from the crystal at rev-vdW-DF2's lattice (a = 3.811 Å), and is 6.6 Å thick, with its lowest 50% of atoms held. In rev-vdW-DF2's tests of this slab with Cl, CO and an adatom, a finer k-mesh than the energies' moved an energy of adsorption by up to 0.01 eV (0.6%), a wider cell (where the site was the same) by 0.04 eV (2.1%), and more held layers by 0.06 eV (3.0%), where the percentages are of those energies' mean size. The clean slab has no moment in rev-vdW-DF2, but r²SCAN+rVV10 has a magnetic state that is 3 meV an atom lower, which isn't used.", "method": "Plane-wave PAW DFT in our DFT code. rev-vdW-DF2 made the structures and vibrations, from starts that learned potentials proposed, and r²SCAN+rVV10, optB88-vdW and RPBE are single points on those structures. optB88-vdW is close kin to rev-vdW-DF2, so their agreement shows little. RPBE has no dispersion, so it binds large fragments too weakly, to the slab and to each other. A star marks what is adsorbed. Energies are electronic, with no zero-point energy unless they say so. PET-MAD ran with D3 dispersion. The slab is Rh64, with its lowest 32 atoms held, in a cell of 1.01 nm² by 22.5 Å, with a dipole correction. Its k-mesh is 2×2 shifted for structures and 3×3 shifted for energies, which are extrapolated from a Gaussian smearing of 0.2 eV. Each energy had a search for lower electronic states. rev-vdW-DF2's also tested for a magnet, and the other methods have spin only where it found one. In a bond or a structure the slab's atoms are marked (s) and the layer's (l), and z is from the slab's highest atom under the layer alone. Atoms count as bonded within 1.22 times the sum of their covalent radii plus 0.1 Å, and hollows of different stacking aren't told apart. Wavenumbers are with the slab held still, so by the reduced mass the stretch of a bond to one of its atoms is too low, by up to about half where that atom is much the lighter. The layer is held still too, so the stretch of a heavy atom's bond to one of its light atoms can be several times too low. The layer's copies are spectators, and whatever the equation names is added to them. Every structure has that same count, which stay whole on the slab but are arranged anew, and its energy is taken against the layer alone, as its own search arranged it, which needn't be the lowest way. What is added can squeeze the spectators into the rest of a small cell, which can cost more than on a wide face at this coverage. Only a metal atom that is added, bare or in a complex, may bond to spectators, and not if one of its ligands is their like. Any other bond to one counts as another species, and so as another step. Whether such a layer would form, or last at a process's temperature, isn't tested here. Each reactant and product is at its lowest found, in a cell of its own with the whole layer.", "the_layer_alone_in_rev-vdW-DF2": {"copies_by_their_bonds": {"C to 1 Rh (×3)": 3}}, "search": "The learned potential PET-MAD began 18 scans and 40 guesses with the bonds half made, tried tops in 112 further arrangements of the spectators, and refined the lowest. DFT tried 3 of its lowest paths, and a lower one may exist. Moves between sites, of the spectators too, are taken to be faster than the step.", "known_errors": ["Against 15 barriers of small molecules on Ru, Rh, Ir and NiAl, derived from measurements (three are those of functionals that match molecular beams, one of them RPBE), the mean absolute error was 0.41 eV (46% of the mean size) in rev-vdW-DF2, 0.50 (55%) in r²SCAN+rVV10, 0.35 (39%) in optB88-vdW and 0.16 (18%) in RPBE. On average rev-vdW-DF2 put the 7 from the gas 0.56 eV (77%) too low, the 5 splittings on the surface 0.29 eV (31%) too low and the 3 recombinations 0.28 eV (22%) too high. In rev-vdW-DF2, 29 differences between them of over 0.2 eV (0.87 on average) were 58% off, and 86% had the right sign. So rev-vdW-DF2 missed our pass mark (0.2 eV and 25%, with differences under 50% off and 85% right in sign). RPBE met it. Trends between faces are barely tested. No measured case had a halogen, a precursor or a large ligand, or was on Mo or a silicide.", "That check is of clean faces. Among spectators only two values were checked, water's binding among O on Ru and CO's barrier to burning among O on Rh (with 0.44 of a layer, against the measured 0.5), and the mean absolute error was 0.18 eV (20% of the mean size) in rev-vdW-DF2, 0.33 (37%) in r²SCAN+rVV10, 0.18 (21%) in optB88-vdW and 0.27 (30%) in RPBE. These are too few for a pass.", "A lower arrangement may exist. A fragment that is no step's reactant has seldom had such a start.", "Of 161 random states and tops on covered faces, a search twice as long from another seed found one lower by over 0.1 eV for 29 (18%), by 1.12 eV at most, and only a higher one for 25. It found one for 1 of the 2 that had none.", "In 14 random cases with no spin in the narrower cells, VASP's r²SCAN+rVV10 gave the saddles' heights over their two ends within 0.008 eV of this program's on average (1.0% of their mean size), and 0.04 eV at worst."], "outcome": "The top is a saddle that was converged on DFT's forces, with a negative curvature along its mode. DFT relaxations from its two sides gave the structures before and after it. Those could stop at 0.05 eV/Å, so either may be a shelf and no true minimum.", "top_above_the_reactants_eV": {"covered": {"rev-vdW-DF2": 0.65, "r²SCAN+rVV10": 0.66, "optB88-vdW": 0.73, "RPBE": 0.92, "range": "0.27 eV, 36% of their mean size (0.08 eV without RPBE)"}, "clean": {"rev-vdW-DF2": 0.83, "r²SCAN+rVV10": 0.88, "optB88-vdW": 0.86, "RPBE": 0.88}}, "top_above_the_free_molecule_eV": {"covered": {"rev-vdW-DF2": -0.36, "r²SCAN+rVV10": -0.55, "optB88-vdW": -0.31, "RPBE": 0.96, "range": "1.51 eV, 277% of their mean size (0.24 eV without RPBE)", "signs": "differ, but only by RPBE's"}, "clean": {"rev-vdW-DF2": -0.73, "r²SCAN+rVV10": -0.88, "optB88-vdW": -0.66, "RPBE": 0.28}}, "top_above_the_products_eV": {"covered": {"rev-vdW-DF2": 1.11, "r²SCAN+rVV10": 1.25, "optB88-vdW": 1.07, "RPBE": 1.03, "range": "0.22 eV, 20% of their mean size (0.18 eV without RPBE)"}, "clean": {"rev-vdW-DF2": 1.24, "r²SCAN+rVV10": 1.38, "optB88-vdW": 1.21, "RPBE": 1.16}}, "reaction_energy_eV": {"covered": {"rev-vdW-DF2": -0.45, "r²SCAN+rVV10": -0.59, "optB88-vdW": -0.34, "RPBE": -0.1, "range": "0.49 eV, 132% of their mean size (0.25 eV without RPBE)", "signs": "agree"}, "clean": {"rev-vdW-DF2": -0.4, "r²SCAN+rVV10": -0.5, "optB88-vdW": -0.35, "RPBE": -0.28}}, "rise_of_the_top_from_the_clean_face_eV": {"rev-vdW-DF2": 0.37, "r²SCAN+rVV10": 0.34, "optB88-vdW": 0.36, "RPBE": 0.68, "range": "0.34 eV, 78% of their mean size (0.03 eV without RPBE)", "signs": "agree"}, "rates": {"about": "By transition-state theory, at kT/h over the highest in free energy of the top and the two sides, with no tunnelling, diffusion or count of equivalent paths. Where two fragments meet, a constant is per site, and is to be multiplied by both coverages. The adsorbate's atoms vibrate harmonically on a rigid slab, with imaginary modes and those under 50 cm⁻¹ raised to that, which understates the entropy of what is loosely bound. They leave out the layer's own vibrations and the entropy of its arrangements.", "°C": [200, 300, 400], "forward": {"rev-vdW-DF2_zero_point_change_to_the_top_eV": -0.22, "rev-vdW-DF2_prefactor_over_the_top_at_300_°C_per_s": "6.7e+11", "log10_rate_constant_per_s": {"rev-vdW-DF2": [7.1, 8.0, 8.6], "r²SCAN+rVV10": [7.0, 7.9, 8.5], "optB88-vdW": [6.4, 7.3, 8.0], "RPBE": [4.3, 5.6, 6.6], "range": [2.8, 2.4, 2.0], "range_without_RPBE": [0.7, 0.7, 0.6]}}, "backward": {"rev-vdW-DF2_zero_point_change_to_the_top_eV": -0.07, "rev-vdW-DF2_prefactor_over_the_top_at_300_°C_per_s": "1.7e+13", "log10_rate_constant_per_s": {"rev-vdW-DF2": [2.0, 4.1, 5.5], "r²SCAN+rVV10": [0.5, 2.8, 4.4], "optB88-vdW": [2.5, 4.4, 5.8], "RPBE": [2.9, 4.8, 6.1], "range": [2.4, 2.0, 1.7], "range_without_RPBE": [2.0, 1.6, 1.4]}}, "from_the_gas": {"about": "Of an ideal gas that is trapped at every collision, and then either leaves or takes this step, on 15 sites a nm². It assumes a free way to where the path begins, which may be a ready hole in the layer, so the real chance may be orders of magnitude lower.", "collisions_per_site_and_s_at_10_Pa": [14000.0, 13000.0, 12000.0], "log10_chance_per_collision_if_the_way_in_is_free": {"rev-vdW-DF2": [-0.1, -0.3, -0.7], "r²SCAN+rVV10": [0.0, 0.0, -0.1], "optB88-vdW": [-0.2, -0.6, -1.0], "RPBE": [-13.3, -11.6, -10.5], "range": [13.3, 11.6, 10.4], "range_without_RPBE": [0.2, 0.6, 0.9]}}}, "in_rev-vdW-DF2": {"apart": {"N2H4*": "N to 1 Rh", "H*": "H to 3 Rh", "NH2NH*": "N to 2 Rh; N to 1 Rh"}, "along_the_path": {"before": {"eV_against_the_top_on_the_structures_mesh": -0.64, "parting_N4–H5_Å": 1.03, "bonded": "N to 1 Rh (×2)"}, "top": {"eV_against_the_top_on_the_structures_mesh": 0.0, "parting_N4–H5_Å": 1.51, "bonded": "N to 1 Rh (×2); H to 1 Rh"}, "after": {"eV_against_the_top_on_the_structures_mesh": -0.51, "parting_N4–H5_Å": 2.88, "bonded": "N to 1 Rh (×2); H to 1 Rh"}}, "at_the_top": {"bonds_to_the_slab_Å": {"N1–Rh(s)": [2.12], "N4–Rh(s)": [2.08], "H5–Rh(s)": [1.7]}, "own_bonds_Å": {"N1–H2": 1.03, "N1–H3": 1.03, "N1–N4": 1.44, "N4–H6": 1.03}, "bader_charge_e": -0.04, "bader_charges_e": {"N1": -0.65, "H2": 0.38, "H3": 0.37, "N4": -0.63, "H5": 0.14, "H6": 0.34}, "work_function_eV": {"the_layer_alone": 4.13, "with_it": 3.69}, "wavenumbers_cm-1": "840i 154 201 285 364 438 526 593 738 878 1035 1097 1168 1279 1537 3250 3271 3371", "to_the_nearest_spectators_Å": ["H2–C(l) 2.55", "N4–H(l) 2.65", "H6–H(l) 2.97"], "structure_Å": "N1 0.00 0.00 1.89; H2 -0.89 0.33 2.28; H3 0.36 -0.80 2.43; N4 0.98 1.05 1.83; H5 2.12 0.25 1.26; H6 0.88 1.70 2.63; Rh(s) -0.26 -0.56 -0.14; Rh(s) 1.06 1.76 -0.13; Rh(s) 2.48 -0.57 -0.18; C(l) -3.27 -0.56 1.97; H(l) 3.16 2.54 2.16; H(l) -1.60 3.29 2.27"}}, "doubts": ["The barrier to getting through the layer from the gas has no estimate here, and may be what limits this step."], "run_times": ["a search for a fragment's layers with the learned potential PET-MAD (136 atoms): 3,012 s on 16 vCPUs (AMD EPYC).", "anneals by molecular dynamics, and relaxations with a learned potential, and not DFT (88 atoms): 107 s on one shared H100.", "relaxations with a learned potential, and not DFT (88 atoms): 1 s on one shared H100.", "rev-vdW-DF2 relaxation of a slab in our DFT code, 5 runs (88 atoms): 83 to 376 s each on 16 vCPUs (AMD EPYC, Intel Xeon).", "rev-vdW-DF2 single point on a slab in our DFT code, with a search for lower electronic states, 4 runs (88 to 94 atoms): 24 to 554 s each on 16 vCPUs (AMD EPYC, Intel Xeon).", "a search for a fragment's poses with the learned potential PET-MAD (70 atoms): 148 s on 16 vCPUs (AMD EPYC).", "a search for a step's saddles with the learned potential PET-MAD, 2 runs (70 to 94 atoms): 1,057 to 2,118 s each on 16 vCPUs (AMD EPYC).", "a search for a fragment's poses among spectators with the learned potential PET-MAD (94 atoms): 746 s on 16 vCPUs (Intel Xeon).", "rev-vdW-DF2 search for a saddle and its ends in our DFT code, with the learned potential PET-MAD choosing the steps (94 atoms): 989 s on 16 vCPUs (AMD EPYC).", "r²SCAN+rVV10 single point on a slab in our DFT code, with a search for lower electronic states, 2 runs (88 to 94 atoms): 127 to 202 s each on 16 vCPUs (AMD EPYC).", "optB88-vdW single point on a slab in our DFT code, with a search for lower electronic states, 2 runs (88 to 94 atoms): 74 to 147 s each on 16 vCPUs (AMD EPYC, Intel Xeon).", "RPBE single point on a slab in our DFT code, with a search for lower electronic states, 2 runs (88 to 94 atoms): 41 to 133 s each on 16 vCPUs (AMD EPYC, Intel Xeon).", "rev-vdW-DF2 force constants of an adsorbate by finite differences in our DFT code (94 atoms): 568 s on 16 vCPUs (AMD EPYC)."]}